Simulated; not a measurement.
{"formula": "Ho3Al2", "space_group": "P4_2/mnm", "property": "magnetic ground state among collinear orders", "method": {"name": "r²SCAN", "program": "our DFT code", "known_error": "On metals with no moment on V to Ni or in an f shell in our tests, it told rightly whether a magnet has a net moment or is an antiferromagnet in 4 of 7, gave moments to 7 of 18 that have no magnetic order, and made weak magnets' moments several times too large. Its competing phases and elements may have used one too. Put on one zero, their energies agreed within 0.13 meV per atom in nine of ten, but about one magnetic run in fifty ended in another state."}, "notes": ["The moments are spins alone, and a site's is that within a sphere whose radius is about 0.4 of its atom's shortest bond.", "A label such as Ho3 counts that element's sites, in the structure's order.", "Ho is calculated as trivalent, with its 4f electrons held in the core, so their moment and levels are left out. Its PAW file is pslibrary's, regenerated with an added f projector that was set by agreement with VASP."], "caution": "Some of these results are doubtful; see the notes after them.", "structure": {"cell": {"a": 8.17, "c": 7.557}, "sites": [["Ho", "4d", 0, 0.5, 0.25], ["Ho", "4f", 0.1511, 0.1511, 0], ["Ho", "4g", 0.2979, 0.7021, 0], ["Al", "8j", 0.3815, 0.3815, 0.1958]], "relaxed_in": "r²SCAN", "starting_structure": "a calculated one from the Materials Project"}, "values": {"magnetic_order_without_4f_moments": "antiferromagnetic", "kind_of_order_is_decided_in_this_method": true, "net_moment_without_4f_moments_μB_per_formula_unit": 0.0, "site_moments_without_4f_moments_μB": {"Ho3": [0.09, -0.09]}, "list_of_orders": [{"order": "the ground state's order", "energy_meV_per_magnetic_atom": -33}, {"order": "no moments", "energy_meV_per_magnetic_atom": 0}]}, "ground_state": {"method": "r²SCAN", "program": "our DFT code", "energy_above_hull_meV_per_atom": 14}, "notes_on_the_results": {"notes": ["By their coarse meshes of k-points, the list's energies can be several meV off.", "Its only moments lie outside the 4f shells of Ho. The real crystal's order would be set by the 4f moments, which are left out.", "Spins are opposed in all of the Ho3–Ho3 pairs at 4.67 Å and in half at 5.62 Å. The spins form alternating (101) layers, 2.2 to 3.3 Å apart. Only some starts reach its moments, and DFT often gives such a metal moments that the real one lacks, so this one's may not be real.", "This is the lowest state found from nine collinear starts. The list's distances and energies, per magnetic atom, are from rougher runs with fewer k-points, on the structure relaxed from parallel spins. With the two compared states relaxed and with the full k-points, this state lies 33 meV per magnetic atom below the state without moments. The atoms that count as magnetic here are 1/3 of the Ho."]}}